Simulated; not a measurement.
{"formula": "Ba(VO)2(HSeO3)2(SeO3)2", "space_group": "P2_1/c", "property": "magnetic ground state among collinear orders", "method": {"name": "r²SCAN+U (U = 1 eV on V)", "program": "dft", "known_error": "On oxides and halides with a U in our tests, it told rightly whether a magnet has a net moment or is an antiferromagnet in 158 of 184, missed measured ordered moments by 0.3 μB on average, and gave an order to 10 of 11 that really have none. Its competing phases and elements may have used any of our builds. Put on one zero, their energies agreed within 0.13 meV per atom in nine of ten, but about one magnetic run in fifty ended in another state."}, "notes": ["The moments are spins alone, and a site's is that within a sphere whose radius is about 0.4 of its atom's shortest bond.", "A label such as O3 counts that element's sites, in the structure's order.", "A U can give moments to a compound with one d electron that really has none, as it does the metal SrVO₃, and VO₂, whose ions really pair."], "caution": "Some of these results are doubtful; see the notes after them.", "values": {"magnetic_order": "ferromagnetic", "kind_of_order_is_decided_in_this_method": false, "net_moment_μB_per_formula_unit": 2.0, "magnetisation_T": 0.077, "site_moments_μB": {"V": 0.72, "O3": -0.12}, "list_of_orders": [{"order": "spins opposed in none of the V–V pairs at 4.58 Å, all at 5.35 Å and none at 5.44 Å", "energy_meV_per_magnetic_atom": -0.2}, {"order": "spins opposed in none of the V–V pairs at 4.58 Å, all at 5.35 Å and half at 5.44 Å", "energy_meV_per_magnetic_atom": -0.1}, {"order": "spins opposed in none of the V–V pairs at 4.58 Å, all at 5.35 Å and all at 5.44 Å", "energy_meV_per_magnetic_atom": 0.0}, {"order": "parallel spins", "energy_meV_per_magnetic_atom": 0}, {"order": "spins opposed in all of the V–V pairs at 4.58 Å, all at 5.35 Å and none at 5.44 Å", "energy_meV_per_magnetic_atom": 0.0}]}, "structure": {"cell": {"a": 9.72, "b": 7.062, "c": 9.888, "beta": 116.5}, "sites": [["Ba", "2a", 0, 0, 0], ["V", "4e", 0.2053, 0.0248, 0.4463], ["H", "4e", 0.3731, 0.0834, 0.0563], ["Se", "4e", 0.1868, 0.0068, 0.7547], ["Se", "4e", 0.4432, 0.078, 0.3106], ["O", "4e", 0.0051, 0.5648, 0.2187], ["O", "4e", 0.1535, 0.1522, 0.6036], ["O", "4e", 0.195, 0.6896, 0.997], ["O", "4e", 0.2205, 0.1609, 0.8983], ["O", "4e", 0.2718, 0.5204, 0.7835], ["O", "4e", 0.4275, 0.0875, 0.583], ["O", "4e", 0.4447, 0.4961, 0.6423]], "relaxed_in": "r²SCAN+U (U = 1 eV on V)", "starting_structure": "a calculated one from the Materials Project"}, "ground_state": {"method": "r²SCAN+U", "program": "dft", "energy_above_hull_meV_per_atom": 0}, "notes_on_the_results": {"notes": ["By their coarse meshes of k-points, the list's energies can be several meV off.", "The lowest orders that were compared lie within 1 meV per magnetic atom of each other, so in this method the crystal would order only below about 10 K, if at all, unless other pairs of spins couple more strongly.", "The magnetic order is undecided, since the lowest states are too close to rank with confidence. One of them has opposed spins and no net moment, and the values are for another.", "No state is clearly lower than this one, of those found from 14 collinear starts. The list's distances and energies, per V, are from rougher runs with fewer k-points, on the structure relaxed from parallel spins. With the full k-points, and relaxed only where that promised a gain, the best other state lies 0.2 meV per V lower. That is so slight that parallel spins are shown by convention. The gap depends on the order: in r²SCAN+U and on the same k-points, another state, with opposed spins and no net moment, has a gap that is 0.08 eV wider. In the rougher runs, an opposed order at 0.0 meV per V has a gap in r²SCAN+U that is 0.23 eV wider than parallel spins'. The list leaves out further states, from +0.1 up.", "The electrons with a U may settle in several states, and this is the lowest that a search found in this cell."]}}